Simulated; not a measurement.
{"material": "amorphous Sc₀.₆Zr₀.₄O₁.₇ on 4H-SiC", "family": "amorphous insulators on GaN and silicon carbide", "design": {"channel": "4H-SiC", "host": "Sc", "guest": "Zr", "share": 0.4, "nitrogen": 0}, "what": "one periodic stack of amorphous Sc₀.₆Zr₀.₄O₁.₇ and 4H-SiC(0001), with two interfaces", "formula": "Sc22Zr15C120H24O75Si120", "method": "Quenched from the melt with the learned potential PET-MAD, and partly relaxed in r²SCAN with the channel's inner planes held. The barriers use this stack's line-up, HSE06 edges for the channel, and dielectric-dependent PBE0 edges for the vibrating glass. The channel is two mirrored halves, whose backs are capped with hydrogen and face each other across a gap.", "check_against_measurements": {"summary": "Barriers for holes were compared with 18 photoemission values from three groups, mostly of simple oxides on GaN. A change of insulator within one group's values was 0.63 eV off, against 1.03 eV for predicting no change, but among the metal oxides alone it was hardly better than predicting no change. Barriers for electrons failed the same check (1.6 eV off, no better than no change), and oxynitrides, the interface's own dipole and the other properties are unchecked.", "properties": {"barrier for holes": {"bar": "missed, with an error in a change of 0.63 eV, where 0.5 was allowed and predicting no change gives 1.03", "least_change_taken_as_resolved": "0.65 eV"}}, "failed": {"barrier for electrons": "an error in a change of 1.63 eV, against a bar of 0.50 and 1.60 for predicting no change"}}, "known_limit": "Against 12 measured cases on GaN and SiC, ten of this method's conduction edges were within about 0.8 eV, as often high as low. MgO's was about 3 eV too low, and that of an oxide of Al and Ti 1.5 eV too high. So a change in the barrier for electrons between insulators was no better than predicting none.", "caveats": ["By our own rule, a cell is partly crystallised if its cations' strongest Bragg peak is over half a perfect crystal's. Glassy ones have 0.15 to 0.4 of it, and some lie between.", "The hybrid's gaps of these glasses can miss those of real films by about 2 eV either way. Silica's is 9.9 eV against a measured 8.9 (Afanas'ev and Stesmans, 2000), and MgO's barriers on GaN are 2.3 eV for holes and 0.1 for electrons, against a measured 1.2 and 2.8 (Supardan and colleagues, 2019)."], "quench_ps": 13.8, "partly_crystallised": false, "strongest_bragg_peak_of_the_cations": 0.465, "barriers_ev": {"electrons": 0.126, "holes": 2.372}, "r2scan_gap_at_one_k_point_ev": 2.141, "largest_force_left_ev_angstrom": 0.129, "structure_from_learned_potential": {"lattice_angstrom": [[9.228, 5.328, 0.0], [-9.228, 5.328, 0.0], [0.0, 0.0, 43.73]], "sites_fractional": [["Si", 0.9985, 0.5024, 0.6254], ["Si", 0.167, 0.8376, 0.6276], ["Si", 0.0021, 0.0012, 0.6264], ["Si", 0.1659, 0.3374, 0.6279], ["Si", 0.3364, 0.6689, 0.6271], ["Si", 0.3331, 0.1702, 0.6284], ["Si", 0.5018, 0.5024, 0.6257], ["Si", 0.6702, 0.8375, 0.6256], ["Si", 0.4994, 0.0008, 0.6283], ["Si", 0.6648, 0.3368, 0.6269], ["Si", 0.834, 0.6679, 0.6257], ["Si", 0.8373, 0.1693, 0.6266], ["C", 0.169, 0.6706, 0.6131], ["C", 0.3342, 0.0035, 0.6134], ["C", 0.1676, 0.1699, 0.6132], ["C", 0.3342, 0.502, 0.6126], ["C", 0.5014, 0.8363, 0.6125], ["C", 0.4984, 0.334, 0.6124], ["C", 0.6677, 0.6693, 0.6118], ["C", 0.8366, 0.0032, 0.6119], ["C", 0.6673, 0.1685, 0.6137], ["C", 0.8314, 0.5004, 0.6115], ["C", 0.0015, 0.8351, 0.6121], ["C", 0.0003, 0.3361, 0.6119], ["Si", 0.1674, 0.6677, 0.5695], ["Si", 0.3335, 0.0007, 0.5698], ["Si", 0.1671, 0.1674, 0.5696], ["Si", 0.3332, 0.5002, 0.5693], ["Si", 0.5, 0.8339, 0.5693], ["Si", 0.4993, 0.333, 0.5692], ["Si", 0.6667, 0.667, 0.5689], ["Si", 0.8341, 0.0007, 0.569], ["Si", 0.6666, 0.1669, 0.5697], ["Si", 0.8326, 0.4996, 0.5688], ["Si", 0.0005, 0.8337, 0.5691], ["Si", 1.0, 0.3335, 0.5691], ["C", 0.1667, 0.5, 0.5548], ["C", 0.3333, 0.8333, 0.5548], ["C", 0.1667, 1.0, 0.5548], ["C", 0.3333, 0.3333, 0.5548], ["C", 0.5, 0.6667, 0.5548], ["C", 0.5, 0.1667, 0.5548], ["C", 0.6667, 0.5, 0.5548], ["C", 0.8333, 0.8333, 0.5548], ["C", 0.6667, 1.0, 0.5548], ["C", 0.8333, 0.3333, 0.5548], ["C", 0.0, 0.6667, 0.5548], ["C", 0.0, 0.1667, 0.5548], ["Si", 0.1667, 0.5, 0.5115], ["Si", 0.3333, 0.8333, 0.5115], ["Si", 0.1667, 1.0, 0.5115], ["Si", 0.3333, 0.3333, 0.5115], ["Si", 0.5, 0.6667, 0.5115], ["Si", 0.5, 0.1667, 0.5115], ["Si", 0.6667, 0.5, 0.5115], ["Si", 0.8333, 0.8333, 0.5115], ["Si", 0.6667, 1.0, 0.5115], ["Si", 0.8333, 0.3333, 0.5115], ["Si", 0.0, 0.6667, 0.5115], ["Si", 0.0, 0.1667, 0.5115], ["C", 0.1667, 0.6667, 0.4971], ["C", 0.3333, 0.0, 0.4971], ["C", 0.1667, 0.1667, 0.4971], ["C", 0.3333, 0.5, 0.4971], ["C", 0.5, 0.8333, 0.4971], ["C", 0.5, 0.3333, 0.4971], ["C", 0.6667, 0.6667, 0.4971], ["C", 0.8333, 0.0, 0.4971], ["C", 0.6667, 0.1667, 0.4971], ["C", 0.8333, 0.5, 0.4971], ["C", 0.0, 0.8333, 0.4971], ["C", 0.0, 0.3333, 0.4971], ["Si", 0.1667, 0.6667, 0.4539], ["Si", 0.3333, 0.0, 0.4539], ["Si", 0.1667, 0.1667, 0.4539], ["Si", 0.3333, 0.5, 0.4539], ["Si", 0.5, 0.8333, 0.4539], ["Si", 0.5, 0.3333, 0.4539], ["Si", 0.6667, 0.6667, 0.4539], ["Si", 0.8333, 0.0, 0.4539], ["Si", 0.6667, 0.1667, 0.4539], ["Si", 0.8333, 0.5, 0.4539], ["Si", 0.0, 0.8333, 0.4539], ["Si", 0.0, 0.3333, 0.4539], ["C", 1.0, 0.5, 0.4397], ["C", 0.1667, 0.8333, 0.4397], ["C", 0.0, 0.0, 0.4397], ["C", 0.1667, 0.3333, 0.4397], ["C", 0.3333, 0.6667, 0.4397], ["C", 0.3333, 0.1667, 0.4397], ["C", 0.5, 0.5, 0.4397], ["C", 0.6667, 0.8333, 0.4397], ["C", 0.5, 1.0, 0.4397], ["C", 0.6667, 0.3333, 0.4397], ["C", 0.8333, 0.6667, 0.4397], ["C", 0.8333, 0.1667, 0.4397], ["Si", 1.0, 0.5, 0.3964], ["Si", 0.1667, 0.8333, 0.3964], ["Si", 0.0, 0.0, 0.3964], ["Si", 0.1667, 0.3333, 0.3964], ["Si", 0.3333, 0.6667, 0.3964], ["Si", 0.3333, 0.1667, 0.3964], ["Si", 0.5, 0.5, 0.3964], ["Si", 0.6667, 0.8333, 0.3964], ["Si", 0.5, 1.0, 0.3964], ["Si", 0.6667, 0.3333, 0.3964], ["Si", 0.8333, 0.6667, 0.3964], ["Si", 0.8333, 0.1667, 0.3964], ["C", 0.1667, 0.6667, 0.3819], ["C", 0.3333, 0.0, 0.3819], ["C", 0.1667, 0.1667, 0.3819], ["C", 0.3333, 0.5, 0.3819], ["C", 0.5, 0.8333, 0.3819], ["C", 0.5, 0.3333, 0.3819], ["C", 0.6667, 0.6667, 0.3819], ["C", 0.8333, 0.0, 0.3819], ["C", 0.6667, 0.1667, 0.3819], ["C", 0.8333, 0.5, 0.3819], ["C", 0.0, 0.8333, 0.3819], ["C", 0.0, 0.3333, 0.3819], ["H", 0.1667, 0.6667, 0.3575], ["H", 0.3333, 0.0, 0.3575], ["H", 0.1667, 0.1667, 0.3575], ["H", 0.3333, 0.5, 0.3575], ["H", 0.5, 0.8333, 0.3575], ["H", 0.5, 0.3333, 0.3575], ["H", 0.6667, 0.6667, 0.3575], ["H", 0.8333, 0.0, 0.3575], ["H", 0.6667, 0.1667, 0.3575], ["H", 0.8333, 0.5, 0.3575], ["H", 0.0, 0.8333, 0.3575], ["H", 0.0, 0.3333, 0.3575], ["Si", 0.9986, 0.4982, 0.0002], ["Si", 0.1648, 0.8344, 0.9987], ["Si", 0.9991, 0.9998, 0.9994], ["Si", 0.1684, 0.3324, 0.9993], ["Si", 0.3291, 0.6628, 0.9983], ["Si", 0.3318, 0.1677, 0.9991], ["Si", 0.4996, 0.5015, 0.9993], ["Si", 0.6686, 0.8348, 0.9992], ["Si", 0.4974, 0.9984, 0.9994], ["Si", 0.6641, 0.3339, 0.9999], ["Si", 0.8334, 0.6653, 0.9983], ["Si", 0.8295, 0.1641, 0.0008], ["C", 0.1655, 0.6675, 0.0134], ["C", 0.3317, 1.0, 0.0132], ["C", 0.1652, 0.1656, 0.014], ["C", 0.3318, 0.4999, 0.0141], ["C", 0.4983, 0.8311, 0.013], ["C", 0.4976, 0.3334, 0.0141], ["C", 0.6679, 0.6679, 0.0132], ["C", 0.8335, 0.9995, 0.0143], ["C", 0.6634, 0.1652, 0.0144], ["C", 0.8325, 0.4993, 0.0141], ["C", 0.999, 0.8335, 0.0137], ["C", 0.9996, 0.3315, 0.0136], ["Si", 0.1666, 0.6671, 0.0571], ["Si", 0.333, 0.0, 0.0571], ["Si", 0.1665, 0.1666, 0.0573], ["Si", 0.333, 0.5001, 0.0572], ["Si", 0.4996, 0.8326, 0.0569], ["Si", 0.4994, 0.3333, 0.0573], ["Si", 0.667, 0.6669, 0.0569], ["Si", 0.8334, 0.9996, 0.0576], ["Si", 0.6658, 0.1663, 0.0575], ["Si", 0.8332, 0.5001, 0.0573], ["Si", 0.9998, 0.8333, 0.0571], ["Si", 0.0001, 0.3331, 0.0573], ["C", 0.1667, 0.5, 0.0718], ["C", 0.3333, 0.8333, 0.0718], ["C", 0.1667, 1.0, 0.0718], ["C", 0.3333, 0.3333, 0.0718], ["C", 0.5, 0.6667, 0.0718], ["C", 0.5, 0.1667, 0.0718], ["C", 0.6667, 0.5, 0.0718], ["C", 0.8333, 0.8333, 0.0718], ["C", 0.6667, 1.0, 0.0718], ["C", 0.8333, 0.3333, 0.0718], ["C", 0.0, 0.6667, 0.0718], ["C", 0.0, 0.1667, 0.0718], ["Si", 0.1667, 0.5, 0.1152], ["Si", 0.3333, 0.8333, 0.1152], ["Si", 0.1667, 1.0, 0.1152], ["Si", 0.3333, 0.3333, 0.1152], ["Si", 0.5, 0.6667, 0.1152], ["Si", 0.5, 0.1667, 0.1152], ["Si", 0.6667, 0.5, 0.1152], ["Si", 0.8333, 0.8333, 0.1152], ["Si", 0.6667, 1.0, 0.1152], ["Si", 0.8333, 0.3333, 0.1152], ["Si", 0.0, 0.6667, 0.1152], ["Si", 0.0, 0.1667, 0.1152], ["C", 0.1667, 0.6667, 0.1296], ["C", 0.3333, 0.0, 0.1296], ["C", 0.1667, 0.1667, 0.1296], ["C", 0.3333, 0.5, 0.1296], ["C", 0.5, 0.8333, 0.1296], ["C", 0.5, 0.3333, 0.1296], ["C", 0.6667, 0.6667, 0.1296], ["C", 0.8333, 0.0, 0.1296], ["C", 0.6667, 0.1667, 0.1296], ["C", 0.8333, 0.5, 0.1296], ["C", 0.0, 0.8333, 0.1296], ["C", 0.0, 0.3333, 0.1296], ["Si", 0.1667, 0.6667, 0.1727], ["Si", 0.3333, 0.0, 0.1727], ["Si", 0.1667, 0.1667, 0.1727], ["Si", 0.3333, 0.5, 0.1727], ["Si", 0.5, 0.8333, 0.1727], ["Si", 0.5, 0.3333, 0.1727], ["Si", 0.6667, 0.6667, 0.1727], ["Si", 0.8333, 0.0, 0.1727], ["Si", 0.6667, 0.1667, 0.1727], ["Si", 0.8333, 0.5, 0.1727], ["Si", 0.0, 0.8333, 0.1727], ["Si", 0.0, 0.3333, 0.1727], ["C", 1.0, 0.5, 0.187], ["C", 0.1667, 0.8333, 0.187], ["C", 0.0, 0.0, 0.187], ["C", 0.1667, 0.3333, 0.187], ["C", 0.3333, 0.6667, 0.187], ["C", 0.3333, 0.1667, 0.187], ["C", 0.5, 0.5, 0.187], ["C", 0.6667, 0.8333, 0.187], ["C", 0.5, 1.0, 0.187], ["C", 0.6667, 0.3333, 0.187], ["C", 0.8333, 0.6667, 0.187], ["C", 0.8333, 0.1667, 0.187], ["Si", 1.0, 0.5, 0.2303], ["Si", 0.1667, 0.8333, 0.2303], ["Si", 0.0, 0.0, 0.2303], ["Si", 0.1667, 0.3333, 0.2303], ["Si", 0.3333, 0.6667, 0.2303], ["Si", 0.3333, 0.1667, 0.2303], ["Si", 0.5, 0.5, 0.2303], ["Si", 0.6667, 0.8333, 0.2303], ["Si", 0.5, 1.0, 0.2303], ["Si", 0.6667, 0.3333, 0.2303], ["Si", 0.8333, 0.6667, 0.2303], ["Si", 0.8333, 0.1667, 0.2303], ["C", 0.1667, 0.6667, 0.2447], ["C", 0.3333, 0.0, 0.2447], ["C", 0.1667, 0.1667, 0.2447], ["C", 0.3333, 0.5, 0.2447], ["C", 0.5, 0.8333, 0.2447], ["C", 0.5, 0.3333, 0.2447], ["C", 0.6667, 0.6667, 0.2447], ["C", 0.8333, 0.0, 0.2447], ["C", 0.6667, 0.1667, 0.2447], ["C", 0.8333, 0.5, 0.2447], ["C", 0.0, 0.8333, 0.2447], ["C", 0.0, 0.3333, 0.2447], ["H", 0.1667, 0.6667, 0.2692], ["H", 0.3333, 0.0, 0.2692], ["H", 0.1667, 0.1667, 0.2692], ["H", 0.3333, 0.5, 0.2692], ["H", 0.5, 0.8333, 0.2692], ["H", 0.5, 0.3333, 0.2692], ["H", 0.6667, 0.6667, 0.2692], ["H", 0.8333, 0.0, 0.2692], ["H", 0.6667, 0.1667, 0.2692], ["H", 0.8333, 0.5, 0.2692], ["H", 0.0, 0.8333, 0.2692], ["H", 0.0, 0.3333, 0.2692], ["O", 0.735, 0.1425, 0.8468], ["O", 0.4708, 0.1083, 0.8443], ["Sc", 0.1724, 0.2129, 0.873], ["Zr", 0.062, 0.3972, 0.8142], ["Sc", 0.3372, 0.5685, 0.7509], ["O", 0.9897, 0.8487, 0.7795], ["O", 0.0749, 0.6809, 0.8122], ["Zr", 0.8624, 0.2998, 0.8772], ["Zr", 0.812, 0.7346, 0.7521], ["O", 0.2286, 0.1093, 0.7863], ["O", 0.8391, 0.662, 0.6625], ["O", 0.3189, 0.1662, 0.9613], ["Sc", 0.1043, 0.4253, 0.9313], ["Sc", 0.514, 0.3011, 0.8755], ["O", 0.1224, 0.6357, 0.7138], ["Zr", 0.9872, 0.0123, 0.8036], ["O", 0.7222, 0.059, 0.7178], ["Sc", 0.3708, 0.356, 0.9333], ["O", 0.9773, 0.7895, 0.7186], ["Sc", 0.1693, 0.0091, 0.9315], ["O", 0.4949, 0.5004, 0.9624], ["O", 0.0986, 0.0145, 0.8441], ["O", 0.036, 0.2654, 0.8488], ["O", 0.0042, 0.9968, 0.6641], ["O", 0.8161, 0.1522, 0.9632], ["Zr", 0.8544, 0.5614, 0.8135], ["O", 0.4438, 0.7725, 0.7224], ["O", 0.5939, 0.0746, 0.7734], ["O", 0.6804, 0.2808, 0.8967], ["O", 0.0252, 0.2085, 0.7878], ["O", 0.9347, 0.2354, 0.9124], ["Sc", 0.409, 0.5634, 0.8756], ["O", 0.7761, 0.9006, 0.7767], ["O", 0.0309, 0.0492, 0.9025], ["O", 0.9931, 0.5069, 0.6626], ["O", 0.6437, 0.0071, 0.9106], ["Sc", 0.4967, 0.8171, 0.9376], ["O", 0.0617, 0.8098, 0.9009], ["O", 0.4975, 0.9994, 0.6662], ["Sc", 0.1153, 0.7416, 0.7618], ["O", 0.2686, 0.9329, 0.7257], ["O", 0.3043, 0.9061, 0.7874], ["O", 0.4818, 0.7387, 0.7808], ["O", 0.1918, 0.5944, 0.7768], ["O", 0.3116, 0.2009, 0.725], ["O", 0.7112, 0.8039, 0.7211], ["Sc", 0.2713, 0.0111, 0.8259], ["O", 0.1573, 0.3475, 0.6645], ["Zr", 0.4907, 0.3595, 0.6991], ["Zr", 0.8473, 0.0146, 0.93], ["O", 0.711, 0.5149, 0.7207], ["O", 0.847, 0.6632, 0.9613], ["Zr", 0.6417, 0.1938, 0.8141], ["O", 0.3246, 0.6604, 0.9604], ["O", 0.3302, 0.1756, 0.6666], ["O", 0.5631, 0.2236, 0.7212], ["O", 0.8294, 0.897, 0.8356], ["O", 0.0077, 0.5005, 0.9623], ["O", 0.6936, 0.6091, 0.7912], ["O", 0.3514, 0.2878, 0.8432], ["Sc", 0.6405, 0.7687, 0.8144], ["O", 0.7663, 0.8394, 0.9022], ["O", 0.519, 0.5838, 0.8363], ["Zr", 0.9155, 0.5963, 0.6965], ["O", 0.6523, 0.3354, 0.6647], ["O", 0.84, 0.164, 0.6644], ["Zr", 0.7389, 0.3663, 0.7495], ["Sc", 0.6728, 0.174, 0.6883], ["Zr", 0.4778, 0.413, 0.8087], ["Sc", 0.5111, 0.9435, 0.8703], ["Sc", 0.0678, 0.4132, 0.6961], ["O", 0.6544, 0.3881, 0.8333], ["O", 0.1572, 0.8386, 0.9604], ["Sc", 0.3048, 0.8057, 0.6945], ["O", 0.024, 0.5266, 0.9015], ["O", 0.1785, 0.3346, 0.9615], ["Sc", 0.1753, 0.2375, 0.7537], ["O", 0.6593, 0.3276, 0.9629], ["O", 0.4977, 0.9948, 0.9611], ["O", 0.3189, 0.1713, 0.9014], ["O", 0.9977, 0.0024, 0.961], ["O", 0.5082, 0.4628, 0.896], ["O", 0.8598, 0.37, 0.7136], ["O", 0.3349, 0.4165, 0.7797], ["Zr", 0.6189, 0.9157, 0.7515], ["O", 0.3505, 0.6769, 0.6649], ["O", 0.5091, 0.5053, 0.6633], ["Zr", 0.9178, 0.8578, 0.8748], ["Sc", 0.0798, 0.6686, 0.8654], ["O", 0.2405, 0.4003, 0.9007], ["Sc", 0.843, 0.9921, 0.6937], ["Zr", 0.1559, 0.0134, 0.6992], ["O", 0.6801, 0.8419, 0.663], ["Sc", 0.9962, 0.6592, 0.937], ["O", 0.1701, 0.8486, 0.6656], ["O", 0.9415, 0.4544, 0.8436], ["O", 0.2367, 0.5543, 0.838], ["Zr", 0.3185, 0.7417, 0.8124], ["O", 0.4574, 0.5102, 0.7199], ["O", 0.2784, 0.8408, 0.8515], ["Sc", 0.3889, 0.0963, 0.7571], ["O", 0.8916, 0.6749, 0.8533], ["O", 0.6773, 0.8509, 0.9611], ["O", 0.1632, 0.3932, 0.7317], ["O", 0.8358, 0.3549, 0.7917], ["Sc", 0.662, 0.1769, 0.9387], ["O", 0.8943, 0.583, 0.7622], ["O", 0.0257, 0.0694, 0.7219], ["Sc", 0.5295, 0.6808, 0.6914], ["O", 0.5246, 0.8549, 0.833], ["O", 0.5464, 0.293, 0.7793], ["O", 0.4281, 0.7452, 0.8945]]}, "structure_after_r2scan": {"lattice_angstrom": [[9.228, 5.328, 0.0], [-9.228, 5.328, 0.0], [0.0, 0.0, 43.73]], "sites_fractional": [["Si", 0.9983, 0.5005, 0.6256], ["Si", 0.1665, 0.8357, 0.6277], ["Si", 0.0017, 0.9994, 0.6266], ["Si", 0.1657, 0.3357, 0.6281], ["Si", 0.336, 0.6666, 0.6273], ["Si", 0.3324, 0.1683, 0.6285], ["Si", 0.5014, 0.5004, 0.6259], ["Si", 0.6695, 0.8353, 0.6259], ["Si", 0.4985, 0.9984, 0.6285], ["Si", 0.6646, 0.3352, 0.6273], ["Si", 0.8337, 0.6662, 0.626], ["Si", 0.8371, 0.1674, 0.6269], ["C", 0.1685, 0.6688, 0.6134], ["C", 0.3338, 0.0018, 0.6137], ["C", 0.1672, 0.1684, 0.6135], ["C", 0.3339, 0.5002, 0.6128], ["C", 0.501, 0.8345, 0.6128], ["C", 0.4984, 0.3325, 0.6127], ["C", 0.6676, 0.6675, 0.6121], ["C", 0.8361, 0.0013, 0.6123], ["C", 0.667, 0.1668, 0.6141], ["C", 0.8313, 0.4989, 0.6119], ["C", 0.001, 0.8335, 0.6124], ["C", 0.0001, 0.3344, 0.6123], ["Si", 0.1673, 0.6674, 0.5695], ["Si", 0.3334, 0.0004, 0.5698], ["Si", 0.167, 0.1671, 0.5697], ["Si", 0.3332, 0.4999, 0.5694], ["Si", 0.4999, 0.8336, 0.5694], ["Si", 0.4993, 0.3327, 0.5693], ["Si", 0.6667, 0.6667, 0.569], ["Si", 0.834, 0.0003, 0.5691], ["Si", 0.6666, 0.1666, 0.5698], ["Si", 0.8325, 0.4993, 0.5689], ["Si", 0.0004, 0.8334, 0.5691], ["Si", 0.9999, 0.3332, 0.5692], ["C", 0.1667, 0.5, 0.5548], ["C", 0.3333, 0.8333, 0.5548], ["C", 0.1667, 1.0, 0.5548], ["C", 0.3333, 0.3333, 0.5548], ["C", 0.5, 0.6667, 0.5548], ["C", 0.5, 0.1667, 0.5548], ["C", 0.6667, 0.5, 0.5548], ["C", 0.8333, 0.8333, 0.5548], ["C", 0.6667, 1.0, 0.5548], ["C", 0.8333, 0.3333, 0.5548], ["C", 0.0, 0.6667, 0.5548], ["C", 0.0, 0.1667, 0.5548], ["Si", 0.1667, 0.5, 0.5115], ["Si", 0.3333, 0.8333, 0.5115], ["Si", 0.1667, 1.0, 0.5115], ["Si", 0.3333, 0.3333, 0.5115], ["Si", 0.5, 0.6667, 0.5115], ["Si", 0.5, 0.1667, 0.5115], ["Si", 0.6667, 0.5, 0.5115], ["Si", 0.8333, 0.8333, 0.5115], ["Si", 0.6667, 1.0, 0.5115], ["Si", 0.8333, 0.3333, 0.5115], ["Si", 0.0, 0.6667, 0.5115], ["Si", 0.0, 0.1667, 0.5115], ["C", 0.1667, 0.6667, 0.4971], ["C", 0.3333, 0.0, 0.4971], ["C", 0.1667, 0.1667, 0.4971], ["C", 0.3333, 0.5, 0.4971], ["C", 0.5, 0.8333, 0.4971], ["C", 0.5, 0.3333, 0.4971], ["C", 0.6667, 0.6667, 0.4971], ["C", 0.8333, 0.0, 0.4971], ["C", 0.6667, 0.1667, 0.4971], ["C", 0.8333, 0.5, 0.4971], ["C", 0.0, 0.8333, 0.4971], ["C", 0.0, 0.3333, 0.4971], ["Si", 0.1667, 0.6667, 0.4539], ["Si", 0.3333, 0.0, 0.4539], ["Si", 0.1667, 0.1667, 0.4539], ["Si", 0.3333, 0.5, 0.4539], ["Si", 0.5, 0.8333, 0.4539], ["Si", 0.5, 0.3333, 0.4539], ["Si", 0.6667, 0.6667, 0.4539], ["Si", 0.8333, 0.0, 0.4539], ["Si", 0.6667, 0.1667, 0.4539], ["Si", 0.8333, 0.5, 0.4539], ["Si", 0.0, 0.8333, 0.4539], ["Si", 0.0, 0.3333, 0.4539], ["C", 1.0, 0.5, 0.4397], ["C", 0.1667, 0.8333, 0.4397], ["C", 0.0, 0.0, 0.4397], ["C", 0.1667, 0.3333, 0.4397], ["C", 0.3333, 0.6667, 0.4397], ["C", 0.3333, 0.1667, 0.4397], ["C", 0.5, 0.5, 0.4397], ["C", 0.6667, 0.8333, 0.4397], ["C", 0.5, 1.0, 0.4397], ["C", 0.6667, 0.3333, 0.4397], ["C", 0.8333, 0.6667, 0.4397], ["C", 0.8333, 0.1667, 0.4397], ["Si", 1.0, 0.5, 0.3964], ["Si", 0.1667, 0.8333, 0.3964], ["Si", 0.0, 0.0, 0.3964], ["Si", 0.1667, 0.3333, 0.3964], ["Si", 0.3333, 0.6667, 0.3964], ["Si", 0.3333, 0.1667, 0.3964], ["Si", 0.5, 0.5, 0.3964], ["Si", 0.6667, 0.8333, 0.3964], ["Si", 0.5, 1.0, 0.3964], ["Si", 0.6667, 0.3333, 0.3964], ["Si", 0.8333, 0.6667, 0.3964], ["Si", 0.8333, 0.1667, 0.3964], ["C", 0.1667, 0.6667, 0.3819], ["C", 0.3333, 0.0, 0.3819], ["C", 0.1667, 0.1667, 0.3819], ["C", 0.3333, 0.5, 0.3819], ["C", 0.5, 0.8333, 0.3819], ["C", 0.5, 0.3333, 0.3819], ["C", 0.6667, 0.6667, 0.3819], ["C", 0.8333, 0.0, 0.3819], ["C", 0.6667, 0.1667, 0.3819], ["C", 0.8333, 0.5, 0.3819], ["C", 0.0, 0.8333, 0.3819], ["C", 0.0, 0.3333, 0.3819], ["H", 0.1667, 0.6667, 0.3575], ["H", 0.3333, 0.0, 0.3575], ["H", 0.1667, 0.1667, 0.3575], ["H", 0.3333, 0.5, 0.3575], ["H", 0.5, 0.8333, 0.3575], ["H", 0.5, 0.3333, 0.3575], ["H", 0.6667, 0.6667, 0.3575], ["H", 0.8333, 0.0, 0.3575], ["H", 0.6667, 0.1667, 0.3575], ["H", 0.8333, 0.5, 0.3575], ["H", 0.0, 0.8333, 0.3575], ["H", 0.0, 0.3333, 0.3575], ["Si", 0.9992, 0.4976, 0.0005], ["Si", 0.1648, 0.8334, 0.9992], ["Si", 0.9993, 0.9989, 1.0], ["Si", 0.169, 0.3322, 0.9998], ["Si", 0.33, 0.6627, 0.999], ["Si", 0.3318, 0.1667, 0.9995], ["Si", 0.4996, 0.5002, 0.9995], ["Si", 0.6689, 0.8338, 0.9997], ["Si", 0.4979, 0.9979, 0.9998], ["Si", 0.6644, 0.3327, 0.0001], ["Si", 0.8338, 0.6642, 0.9988], ["Si", 0.8301, 0.1632, 0.0012], ["C", 0.1658, 0.6669, 0.0137], ["C", 0.3321, 0.9993, 0.0134], ["C", 0.1655, 0.165, 0.0142], ["C", 0.3326, 0.4995, 0.0144], ["C", 0.499, 0.831, 0.0134], ["C", 0.4981, 0.3326, 0.0142], ["C", 0.6679, 0.6667, 0.0133], ["C", 0.8338, 0.9988, 0.0146], ["C", 0.6641, 0.1647, 0.0146], ["C", 0.8328, 0.4982, 0.0142], ["C", 0.9992, 0.8328, 0.0139], ["C", 0.0, 0.331, 0.0138], ["Si", 0.1666, 0.667, 0.0572], ["Si", 0.333, 0.9999, 0.0571], ["Si", 0.1665, 0.1664, 0.0574], ["Si", 0.3331, 0.4999, 0.0573], ["Si", 0.4997, 0.8325, 0.0571], ["Si", 0.4993, 0.333, 0.0573], ["Si", 0.667, 0.6667, 0.057], ["Si", 0.8335, 0.9995, 0.0577], ["Si", 0.6659, 0.1662, 0.0576], ["Si", 0.8332, 0.4998, 0.0573], ["Si", 0.9998, 0.8331, 0.0572], ["Si", 0.0001, 0.3329, 0.0574], ["C", 0.1667, 0.5, 0.0718], ["C", 0.3333, 0.8333, 0.0718], ["C", 0.1667, 1.0, 0.0718], ["C", 0.3333, 0.3333, 0.0718], ["C", 0.5, 0.6667, 0.0718], ["C", 0.5, 0.1667, 0.0718], ["C", 0.6667, 0.5, 0.0718], ["C", 0.8333, 0.8333, 0.0718], ["C", 0.6667, 1.0, 0.0718], ["C", 0.8333, 0.3333, 0.0718], ["C", 0.0, 0.6667, 0.0718], ["C", 0.0, 0.1667, 0.0718], ["Si", 0.1667, 0.5, 0.1152], ["Si", 0.3333, 0.8333, 0.1152], ["Si", 0.1667, 1.0, 0.1152], ["Si", 0.3333, 0.3333, 0.1152], ["Si", 0.5, 0.6667, 0.1152], ["Si", 0.5, 0.1667, 0.1152], ["Si", 0.6667, 0.5, 0.1152], ["Si", 0.8333, 0.8333, 0.1152], ["Si", 0.6667, 1.0, 0.1152], ["Si", 0.8333, 0.3333, 0.1152], ["Si", 0.0, 0.6667, 0.1152], ["Si", 0.0, 0.1667, 0.1152], ["C", 0.1667, 0.6667, 0.1296], ["C", 0.3333, 0.0, 0.1296], ["C", 0.1667, 0.1667, 0.1296], ["C", 0.3333, 0.5, 0.1296], ["C", 0.5, 0.8333, 0.1296], ["C", 0.5, 0.3333, 0.1296], ["C", 0.6667, 0.6667, 0.1296], ["C", 0.8333, 0.0, 0.1296], ["C", 0.6667, 0.1667, 0.1296], ["C", 0.8333, 0.5, 0.1296], ["C", 0.0, 0.8333, 0.1296], ["C", 0.0, 0.3333, 0.1296], ["Si", 0.1667, 0.6667, 0.1727], ["Si", 0.3333, 0.0, 0.1727], ["Si", 0.1667, 0.1667, 0.1727], ["Si", 0.3333, 0.5, 0.1727], ["Si", 0.5, 0.8333, 0.1727], ["Si", 0.5, 0.3333, 0.1727], ["Si", 0.6667, 0.6667, 0.1727], ["Si", 0.8333, 0.0, 0.1727], ["Si", 0.6667, 0.1667, 0.1727], ["Si", 0.8333, 0.5, 0.1727], ["Si", 0.0, 0.8333, 0.1727], ["Si", 0.0, 0.3333, 0.1727], ["C", 1.0, 0.5, 0.187], ["C", 0.1667, 0.8333, 0.187], ["C", 0.0, 0.0, 0.187], ["C", 0.1667, 0.3333, 0.187], ["C", 0.3333, 0.6667, 0.187], ["C", 0.3333, 0.1667, 0.187], ["C", 0.5, 0.5, 0.187], ["C", 0.6667, 0.8333, 0.187], ["C", 0.5, 1.0, 0.187], ["C", 0.6667, 0.3333, 0.187], ["C", 0.8333, 0.6667, 0.187], ["C", 0.8333, 0.1667, 0.187], ["Si", 1.0, 0.5, 0.2303], ["Si", 0.1667, 0.8333, 0.2303], ["Si", 0.0, 0.0, 0.2303], ["Si", 0.1667, 0.3333, 0.2303], ["Si", 0.3333, 0.6667, 0.2303], ["Si", 0.3333, 0.1667, 0.2303], ["Si", 0.5, 0.5, 0.2303], ["Si", 0.6667, 0.8333, 0.2303], ["Si", 0.5, 1.0, 0.2303], ["Si", 0.6667, 0.3333, 0.2303], ["Si", 0.8333, 0.6667, 0.2303], ["Si", 0.8333, 0.1667, 0.2303], ["C", 0.1667, 0.6667, 0.2447], ["C", 0.3333, 0.0, 0.2447], ["C", 0.1667, 0.1667, 0.2447], ["C", 0.3333, 0.5, 0.2447], ["C", 0.5, 0.8333, 0.2447], ["C", 0.5, 0.3333, 0.2447], ["C", 0.6667, 0.6667, 0.2447], ["C", 0.8333, 0.0, 0.2447], ["C", 0.6667, 0.1667, 0.2447], ["C", 0.8333, 0.5, 0.2447], ["C", 0.0, 0.8333, 0.2447], ["C", 0.0, 0.3333, 0.2447], ["H", 0.1667, 0.6667, 0.2692], ["H", 0.3333, 0.0, 0.2692], ["H", 0.1667, 0.1667, 0.2692], ["H", 0.3333, 0.5, 0.2692], ["H", 0.5, 0.8333, 0.2692], ["H", 0.5, 0.3333, 0.2692], ["H", 0.6667, 0.6667, 0.2692], ["H", 0.8333, 0.0, 0.2692], ["H", 0.6667, 0.1667, 0.2692], ["H", 0.8333, 0.5, 0.2692], ["H", 0.0, 0.8333, 0.2692], ["H", 0.0, 0.3333, 0.2692], ["O", 0.7382, 0.1362, 0.8475], ["O", 0.4768, 0.1028, 0.8451], ["Sc", 0.1765, 0.2089, 0.8731], ["Zr", 0.0659, 0.395, 0.8145], ["Sc", 0.338, 0.5629, 0.7512], ["O", 0.9878, 0.8376, 0.7805], ["O", 0.0765, 0.6727, 0.8128], ["Zr", 0.8661, 0.2964, 0.8774], ["Zr", 0.8111, 0.7275, 0.7521], ["O", 0.2262, 0.1035, 0.7861], ["O", 0.8377, 0.6593, 0.6631], ["O", 0.3187, 0.1644, 0.9617], ["Sc", 0.1052, 0.4227, 0.9315], ["Sc", 0.5184, 0.2986, 0.8756], ["O", 0.1205, 0.6299, 0.714], ["Zr", 0.9861, 0.0037, 0.8034], ["O", 0.7201, 0.0529, 0.7181], ["Sc", 0.3733, 0.3544, 0.9335], ["O", 0.9775, 0.7822, 0.7194], ["Sc", 0.1697, 0.0066, 0.9321], ["O", 0.4951, 0.4989, 0.9627], ["O", 0.0988, 0.0089, 0.8443], ["O", 0.0428, 0.2679, 0.8499], ["O", 0.0037, 0.9941, 0.6645], ["O", 0.8167, 0.1497, 0.9637], ["Zr", 0.856, 0.5566, 0.8138], ["O", 0.4416, 0.7658, 0.7228], ["O", 0.5968, 0.0655, 0.7746], ["O", 0.6829, 0.2767, 0.8968], ["O", 0.0265, 0.2035, 0.789], ["O", 0.935, 0.2329, 0.9133], ["Sc", 0.4081, 0.5629, 0.8756], ["O", 0.777, 0.8936, 0.7771], ["O", 0.0333, 0.0481, 0.9027], ["O", 0.9919, 0.5023, 0.663], ["O", 0.6454, 0.0037, 0.9112], ["Sc", 0.4979, 0.8168, 0.9382], ["O", 0.064, 0.8077, 0.9015], ["O", 0.4963, 0.9954, 0.6666], ["Sc", 0.1144, 0.7358, 0.7616], ["O", 0.2663, 0.9266, 0.726], ["O", 0.3037, 0.9039, 0.7881], ["O", 0.4828, 0.7327, 0.7813], ["O", 0.1952, 0.5935, 0.7768], ["O", 0.3104, 0.1957, 0.7254], ["O", 0.7093, 0.7977, 0.7215], ["Sc", 0.2771, 0.0154, 0.8266], ["O", 0.1577, 0.344, 0.665], ["Zr", 0.4889, 0.3531, 0.6987], ["Zr", 0.8488, 0.0112, 0.9304], ["O", 0.7105, 0.5087, 0.7216], ["O", 0.8485, 0.6615, 0.9618], ["Zr", 0.6466, 0.1887, 0.8144], ["O", 0.3279, 0.6617, 0.9612], ["O", 0.3296, 0.1724, 0.6669], ["O", 0.5617, 0.2171, 0.7217], ["O", 0.8291, 0.8895, 0.8358], ["O", 0.0089, 0.4994, 0.9626], ["O", 0.6918, 0.601, 0.7913], ["O", 0.3531, 0.2711, 0.8425], ["Sc", 0.6396, 0.7591, 0.8147], ["O", 0.7704, 0.8359, 0.9027], ["O", 0.5176, 0.5727, 0.8367], ["Zr", 0.9129, 0.5903, 0.6963], ["O", 0.6525, 0.3328, 0.6653], ["O", 0.8397, 0.1608, 0.665], ["Zr", 0.7394, 0.3601, 0.7497], ["Sc", 0.6716, 0.1689, 0.6884], ["Zr", 0.4798, 0.4058, 0.8083], ["Sc", 0.5152, 0.9409, 0.8704], ["Sc", 0.0666, 0.4087, 0.696], ["O", 0.6564, 0.3833, 0.8336], ["O", 0.1567, 0.8363, 0.9609], ["Sc", 0.3031, 0.8006, 0.6945], ["O", 0.0258, 0.5234, 0.9016], ["O", 0.1794, 0.3345, 0.962], ["Sc", 0.1729, 0.2319, 0.7538], ["O", 0.6601, 0.3247, 0.9632], ["O", 0.4998, 0.9942, 0.9616], ["O", 0.3221, 0.1684, 0.9018], ["O", 0.9978, 0.0007, 0.9615], ["O", 0.5075, 0.4588, 0.8957], ["O", 0.8593, 0.3638, 0.7139], ["O", 0.3329, 0.4104, 0.7804], ["Zr", 0.6192, 0.908, 0.7516], ["O", 0.3487, 0.6723, 0.6652], ["O", 0.5081, 0.5014, 0.6637], ["Zr", 0.9208, 0.855, 0.8748], ["Sc", 0.0828, 0.6661, 0.8655], ["O", 0.2423, 0.3971, 0.901], ["Sc", 0.841, 0.9868, 0.6936], ["Zr", 0.1553, 0.0094, 0.6989], ["O", 0.6778, 0.8379, 0.6635], ["Sc", 0.9955, 0.6563, 0.9373], ["O", 0.1692, 0.8451, 0.666], ["O", 0.9434, 0.4501, 0.8438], ["O", 0.2405, 0.5538, 0.8386], ["Zr", 0.32, 0.7402, 0.8125], ["O", 0.4576, 0.5042, 0.7203], ["O", 0.2808, 0.8401, 0.8518], ["Sc", 0.3863, 0.0902, 0.7572], ["O", 0.8938, 0.6697, 0.854], ["O", 0.6777, 0.8497, 0.9617], ["O", 0.1616, 0.389, 0.7321], ["O", 0.8374, 0.3499, 0.792], ["Sc", 0.6651, 0.1757, 0.9391], ["O", 0.8946, 0.5762, 0.7629], ["O", 0.0232, 0.0604, 0.7227], ["Sc", 0.5272, 0.6749, 0.6912], ["O", 0.5249, 0.8436, 0.8342], ["O", 0.5462, 0.2824, 0.7799], ["O", 0.4286, 0.743, 0.8951]]}, "definitions": "The barrier for holes is the channel's valence edge less the insulator's, and that for electrons is the insulator's conduction edge less the channel's. By our own rule, the glass's valence edge passes over one filled level for every 20 anions, which in oxides usually puts it 0.2 to 0.7 eV under the highest, and with nitrogen can put it further. Its conduction edge passes over up to as many empty levels that are spread over fewer than ten atoms.", "run_times": ["r²SCAN and HSE06 on the channel's crystal (8 atoms): 8 s on 16 vCPUs (Intel Xeon).", "melt, quench and vibrations of the glass with PET-MAD, 6 runs (108 atoms): 1,836 to 2,384 s each on 4 vCPUs (AMD EPYC).", "r²SCAN relaxation of the glass in the DFT code, 6 runs (108 atoms): 117 to 609 s each on 16 vCPUs (AMD EPYC, Intel Xeon).", "levels of the glass in the DFT code, once with HSE06 and twice with dielectric-dependent PBE0, 6 runs (108 atoms): 247 to 283 s each on 16 vCPUs (AMD EPYC).", "melt and quench of the insulator on the channel with PET-MAD, 10 runs (280 atoms): 888 to 2,321 s each on 16 vCPUs (AMD EPYC, Intel Xeon).", "r²SCAN relaxation of the stack in the DFT code, 10 runs (376 atoms): 186 to 505 s each on 16 vCPUs (AMD EPYC, Intel Xeon)."]}